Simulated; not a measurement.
{"subject": "A step of wet etching: the Ge–H bond of GeH₃–H, attacked in water by H₂SO₅, as an oxidant, with 3 further water molecules", "context": "The molecule can be a dissolved product of etching. The etchant is met in sulfuric acid with H₂O₂. Clusters and etchants are crossed systematically, so this needn't be a workable etch, and one step's rate isn't a film's etch rate.", "cluster_smiles": "[GeH3:1][H:2]", "etchant_smiles": "[OH:3][O:4]S(O)(=O)=O", "numbered_atoms": "1 is the centre, 2 leaves it, and 3 or an atom like it attacks, and parts from 4. Protons on N, O, S and halogens are free to move, so the names are of the starting forms.", "total_charge": 0, "method": {"search": "A learned potential (OrbMol-v2), with a correction for the solvent that we fitted to DFT, searched at random for the complexes, intermediates and saddles, with protons passing directly or by way of the other molecules. It kept only paths on which the named etchant breaks the named bond, though a water may bind the centre too, and which leave the cluster's other bonds whole. So an attack by another of the molecules, on another bond or on a capping group may be faster. Most of that search ran on a quicker network that we taught to copy the potential, which then refined the lowest. All structures are closed shells, so no path by way of radicals, or of the solid's own electrons and holes, was searched.", "structures_and_vibrations": "B3LYP-D4 in PySCF, in a C-PCM continuum of water with SMD's radii (but at least 2 Å for metals), then converged the lowest candidates, followed each saddle downhill to both its ends by relaxations in short steps, and gave the vibrations, by differences of its forces. Its basis is def2-SVP on H to F, and def2-TZVP on heavier atoms without the main groups' f functions, with diffuse functions on N, chalcogens and halogens. Every structure, vibration and energy here is from DFT or beyond. ", "energies": "Final energies are single points by PySCF, in the def2-TZVPD basis with density fitting, in SMD's continuum of water at 25 °C, with SMD18's radii for Br and I and at least 2 Å for each metal. Elements past Kr have def2's scalar-relativistic core potentials, and there is no other relativity, no spin–orbit coupling and no counterpoise correction. The second continuum is C-PCM, with 1.2 times the van der Waals radii (1.32 Å for H, and at least 2.4 Å for metals) and no surface tensions. The values in a vacuum are on the same structures. There most ions with two or more negative charges don't bind their last electrons, which only the basis holds in. CCSD(T) is a composite estimate of its basis limit in a vacuum, with ωB97M-V's solvation energy added: Hartree–Fock in quadruple zeta, MP2's correlation extrapolated from triple and quadruple zeta (both by PySCF), and Psi4's DLPNO-CCSD(T) less its local MP2 in triple zeta, with its normal cut-offs, but for a tight one on pairs and looser ones on triples. The bases are jun-cc-pV(n+d)Z for H, B to F and Al to Cl, cc-pwCVnZ for the d block, and aug-cc-pwCVnZ less its highest diffuse shell for the heavier p block, with core potentials from Cu on. The d block's outer cores and the heavier p block's d shells are correlated, and other cores are frozen. On 14 small reactions of ours, the local approximation was 0.014 eV (0.6% of their mean size) from canonical CCSD(T) on average, and at most 0.04 eV (3%), and bound every complex a little too weakly.", "charges_and_bond_orders": "Charges, Wiberg's bond orders (both in intrinsic atomic orbitals) and frontier levels are ωB97M-V's in SMD. Atoms are numbered by their lines in that point's own structure, and angles are in degrees.", "free_energies": "A free energy adds to each method's energy the zero-point and thermal terms of a rigid rotor and harmonic oscillator, with Grimme's free-rotor entropy for soft modes, at 1 mol/L. Each state is the lowest arrangement that was found for it, with no symmetry number or entropy of conformers, so values are for one bond. Changes of conformer and of hydrogen bonds, the moves of protons away from an intermediate's centre or within the reactants' and products' complexes, and a metal's uptake of water are all taken to be fast.", "barriers_and_rates": "The barrier is the largest rise in free energy along the path, from the separate reactants, their complex, or any intermediate that is reached before that rise's top. B3LYP-D4, with estimated thermal terms, judges which minima off the path are so reached. But where such a minimum seemed deep enough to raise the barrier, and its way in lay within about 30 kJ/mol of that top, ωB97M-V at 25 °C settles it for all methods. Every method's barrier is along the path that is lowest by ωB97M-V, which needn't be its own lowest. Rates are Eyring's, with no tunnelling or recrossing. The continuum is that of pure water at 25 °C at every temperature, which is a rough stand-in for a hot or concentrated bath, and its own entropy is counted in the energy. Bringing molecules together costs a gas's entropy here, so a barrier from the separate reactants probably grows too fast with temperature, by roughly 15 kJ/mol in 100 K, and these rates give no reliable activation energy."}, "known_errors": "These calculations missed their check against measurements, in every method. On 31 measured rates of molecules in water, ωB97M-V's barriers are 13 kJ/mol (17%) off on average, which is over a hundredfold in rate. It orders 49 of 53 clearly different pairs of molecules' rates rightly, but its differences are about as far off as the measured ones are large. Against 19 etch rates of Si, Ge and their compounds, each taken as one site's barrier, it's 27 kJ/mol (30%) off, and orders only 16 of 21 clear pairs rightly, so it doesn't predict selectivities. Its 22 activation energies are 30 kJ/mol (51%) too low on average. No molecule tested an oxidation, fluoride's attack on Si, or any bond of Si or Ge but Si–O, and nothing tested HfO₂, ZrO₂, a low-k film or any III–V compound but AlN. For bonds of Ge, ωB97M-V rightly makes SiGe slower than Si in TMAH, but with a barrier 40 kJ/mol (46%) too high. That of Ge in H₂O₂ is 57 (83%) too high, which wrongly makes it slower than Si there, though it really etches far faster. In our oxidations by peroxides, ωB97M-V is on average 14 kJ/mol (about 12% of the barrier) above CCSD(T) at 100 highest saddles whose O–O is over 1.7 Å, by up to 49, but on average level with it at 292 shorter ones. So a barrier with a long O–O is probably too high, and its choice between two mechanisms with unlike O–O lengths is unreliable. The products' complex is the lowest oxidised form that was found, which may lie further steps beyond the last saddle. In our own tests, three new searches in place of the one, with an earlier and less thorough way of following them up, moved 102 barriers by 4 kJ/mol (6%) on average, 13 of them by over 10, and by at most 26. Converging and vibrating the structures again in a triple-zeta basis on every atom moved 21 smaller cases' barriers by 1.2 kJ/mol (1.4%) on average, and by at most 4. The forces leave out the grid's response. Adding it, on a finer grid, moved 34 structures' free energies by 0.3 kJ/mol on average (0.4% of a typical barrier), and by at most 3.", "separate_reactants": {"about": "The zero of every level is the cluster alone at 1 mol/L, and the etchant together with its waters at 1 mol/L, each in the continuum. That leaves out the coming together of HSO₅⁻ and H₃O⁺ from a dilute bath, whose free energy is +20 kJ/mol by ωB97M-V at 1 mol/L, from three waters round each.", "cluster": {"centre": "Ge1", "centre's_charge": 0.4, "centre's_neighbours": [{"atoms": "Ge1–H2", "group": "H, which leaves", "length_ang": 1.539, "bond_order": 0.97, "charge": -0.1}, {"atoms": "Ge1–H3", "group": "H", "length_ang": 1.539, "bond_order": 0.97, "charge": -0.1, "angle_from_the_leaving_atom": 110}, {"atoms": "Ge1–H4", "group": "H", "length_ang": 1.539, "bond_order": 0.97, "charge": -0.1, "angle_from_the_leaving_atom": 109}, {"atoms": "Ge1–H5", "group": "H", "length_ang": 1.539, "bond_order": 0.97, "charge": -0.1, "angle_from_the_leaving_atom": 109}], "highest_filled_eV": -11.562, "lowest_empty_eV": 1.465}, "etchant_with_its_waters": {"molecules": "HSO₅⁻ + H₃O⁺ + 2 H₂O", "highest_filled_eV": -10.793}}, "mechanism": "oxidation in one step", "lowest_path_found": [{"point": "the reactants' complex", "molecules": "HSO₅⁻ + GeH₄ + H₃O⁺ + 2 H₂O", "free_energy_at_25_C_kJ_per_mol": {"ωB97M-V": 27.8, "PBE0-D3(BJ)": 26.6, "r²SCAN-D4": 28.2, "LC-ωPBE-D3(BJ)": 27.1, "ωB97M-V in C-PCM": 35.3}, "energy_without_thermal_terms_by_ωB97M-V_kJ_per_mol": -14.7, "centre": "Ge1", "centre's_charge": 0.39, "centre's_neighbours": [{"atoms": "Ge1–H2", "group": "H, which leaves", "length_ang": 1.538, "bond_order": 0.97, "charge": -0.1}, {"atoms": "Ge1–H12", "group": "H", "length_ang": 1.537, "bond_order": 0.97, "charge": -0.1, "angle_from_the_leaving_atom": 110}, {"atoms": "Ge1–H13", "group": "H", "length_ang": 1.54, "bond_order": 0.97, "charge": -0.1, "angle_from_the_leaving_atom": 109}, {"atoms": "Ge1–H14", "group": "H", "length_ang": 1.54, "bond_order": 0.97, "charge": -0.1, "angle_from_the_leaving_atom": 109}]}, {"point": "saddle 1", "what": "Between the two ends of its descents, Ge1–O3 forms, H2–O3 forms, Ge1–H2 breaks, O3–O4 breaks and H16 moves from O3 to O4.", "unstable_mode_per_cm": "815i", "that_mode_mostly_changes": ["H2–O3", "Ge1–H2"], "free_energy_at_25_C_kJ_per_mol": {"ωB97M-V": 132.0, "PBE0-D3(BJ)": 96.9, "r²SCAN-D4": 65.8, "LC-ωPBE-D3(BJ)": 147.0, "ωB97M-V in C-PCM": 154.8}, "energy_without_thermal_terms_by_ωB97M-V_kJ_per_mol": 101.6, "centre": "Ge1", "centre's_charge": 0.47, "centre's_neighbours": [{"atoms": "Ge1–H2", "group": "H, which leaves", "length_ang": 1.637, "bond_order": 0.66, "charge": 0.01}, {"atoms": "Ge1–O3", "group": "OH(O)", "length_ang": 3.003, "bond_order": 0.11, "charge": -0.41, "hydrogen_bonds_accepted": 0, "angle_from_the_leaving_atom": 7}, {"atoms": "Ge1–H12", "group": "H", "length_ang": 1.535, "bond_order": 0.97, "charge": -0.07, "angle_from_the_leaving_atom": 107}, {"atoms": "Ge1–H13", "group": "H", "length_ang": 1.535, "bond_order": 0.96, "charge": -0.07, "angle_from_the_leaving_atom": 105}, {"atoms": "Ge1–H14", "group": "H", "length_ang": 1.535, "bond_order": 0.97, "charge": -0.08, "angle_from_the_leaving_atom": 106}], "other_changing_bonds": [{"atoms": "H2–O3", "length_ang": 1.396, "bond_order": 0.27}, {"atoms": "O3–O4", "length_ang": 1.749, "bond_order": 0.63}], "other_imaginary_modes_counted_as_real_per_cm": ["20i"]}, {"point": "the products' complex", "molecules": "GeH₃SO₄⁻ + H₃O⁺ + 3 H₂O", "free_energy_at_25_C_kJ_per_mol": {"ωB97M-V": -368.6, "PBE0-D3(BJ)": -368.2, "r²SCAN-D4": -358.8, "LC-ωPBE-D3(BJ)": -374.9, "ωB97M-V in C-PCM": -360.0}, "energy_without_thermal_terms_by_ωB97M-V_kJ_per_mol": -420.1, "centre": "Ge1", "centre's_charge": 0.81, "centre's_neighbours": [{"atoms": "Ge1–H2", "group": "H(O), which leaves", "length_ang": 3.09, "bond_order": 0, "charge": 0.4}, {"atoms": "Ge1–O4", "group": "O(S)", "length_ang": 1.879, "bond_order": 0.61, "charge": -0.9, "hydrogen_bonds_accepted": 0}, {"atoms": "Ge1–H12", "group": "H", "length_ang": 1.527, "bond_order": 0.96, "charge": -0.08}, {"atoms": "Ge1–H13", "group": "H", "length_ang": 1.529, "bond_order": 0.95, "charge": -0.08}, {"atoms": "Ge1–H14", "group": "H", "length_ang": 1.53, "bond_order": 0.95, "charge": -0.09}]}], "barrier": {"at_25_C_kJ_per_mol": {"ωB97M-V": 132.0, "PBE0-D3(BJ)": 96.9, "r²SCAN-D4": 65.8, "LC-ωPBE-D3(BJ)": 147.0, "ωB97M-V in C-PCM": 154.8}, "range_over_the_methods_kJ_per_mol": 89.0, "that_range_as_percent_of_ωB97M-V's_barrier": 67, "by_ωB97M-V_it_runs": "from the separate reactants to saddle 1", "its_parts_by_ωB97M-V_kJ_per_mol": {"energy_in_a_vacuum": 128.3, "the_continuum": -26.7, "zero_point_energy": -7.7, "thermal_enthalpy": 1.9, "minus_T_times_entropy": 36.3}, "the_same_rise_by_the_structures'_B3LYP-D4_kJ_per_mol": 92.3}, "rates": [{"celsius": 25, "barrier_by_ωB97M-V_kJ_per_mol": 132.0, "log10_of_the_rate_per_second_with_1_mol_per_L_of_etchant_with_its_parts_together": {"ωB97M-V": -10.3, "PBE0-D3(BJ)": -4.2, "r²SCAN-D4": 1.3, "LC-ωPBE-D3(BJ)": -13.0, "ωB97M-V in C-PCM": -14.3}}, {"celsius": 80, "barrier_by_ωB97M-V_kJ_per_mol": 139.3, "log10_of_the_rate_per_second_with_1_mol_per_L_of_etchant_with_its_parts_together": {"ωB97M-V": -7.7, "PBE0-D3(BJ)": -2.5, "r²SCAN-D4": 2.1, "LC-ωPBE-D3(BJ)": -10.0, "ωB97M-V in C-PCM": -11.1}}, {"celsius": 130, "barrier_by_ωB97M-V_kJ_per_mol": 145.8, "log10_of_the_rate_per_second_with_1_mol_per_L_of_etchant_with_its_parts_together": {"ωB97M-V": -6.0, "PBE0-D3(BJ)": -1.4, "r²SCAN-D4": 2.6, "LC-ωPBE-D3(BJ)": -7.9, "ωB97M-V in C-PCM": -8.9}}], "net_reaction": {"about": "That bond's reaction with the neutral reagent, between separate molecules in the continuum with no explicit water, each at 1 mol/L but for water, which is pure. The path's own products may differ from these, as by taking up water. Against eight measured equilibria, ωB97M-V's net reactions are 28 kJ/mol (109%) too favourable for the four in which HF replaces a borate's OH, and 6 (47%) off on average for the rest.", "smiles": "O=S(=O)(O)OO + [GeH4] >> O=S(=O)(O)O + [OH][GeH3]", "free_energy_at_25_C_kJ_per_mol": {"ωB97M-V": -378.2, "PBE0-D3(BJ)": -373.1, "r²SCAN-D4": -365.7, "LC-ωPBE-D3(BJ)": -382.4, "CCSD(T)": -385.5, "ωB97M-V in C-PCM": -369.5}, "energy_without_thermal_terms_by_ωB97M-V_kJ_per_mol": -383.9}, "starts_in_the_search": 9188, "doubts": ["Some of these results are doubtful; see the notes after them."], "series": ["Ge–H, with H or SiH₃ on the centre, in which what changes is the number of SiH₃ groups on the centre", "Ge–H, with H or GeH₃ on the centre, in which what changes is the number of GeH₃ groups on the centre", "GeH₃–H with each etchant"], "structures_ang": {"the separate cluster": ["Ge 0.000 0.000 -0.001", "H 1.130 0.026 -1.045", "H -1.244 -0.674 -0.605", "H -0.348 1.440 0.415", "H 0.462 -0.792 1.236"], "the reactants' complex": ["Ge -0.573 2.023 1.992", "H -1.854 2.065 1.142", "O -0.452 -2.063 1.140", "O -1.172 -1.055 0.409", "S -1.660 -1.627 -1.073", "O -2.181 -0.384 -1.615", "O -0.441 -2.105 -1.730", "O -2.628 -2.669 -0.832", "O 1.959 -0.769 0.893", "O -0.051 1.580 -1.943", "O 1.550 -0.375 -1.641", "H -0.587 0.785 2.903", "H -0.488 3.296 2.855", "H 0.654 1.962 1.063", "H 0.470 -1.693 1.101", "H -0.893 1.086 -1.862", "H 1.923 0.045 1.424", "H 2.786 -1.213 1.146", "H 0.998 0.498 -1.751", "H -0.037 2.179 -1.178", "H 0.872 -1.106 -1.784", "H 1.805 -0.460 -0.660"], "saddle 1": ["Ge -2.436 1.065 -0.637", "H -1.621 -0.123 0.139", "O -0.918 -0.872 1.084", "O -0.017 -1.892 2.182", "S 1.511 -1.777 1.784", "O 1.915 -0.378 1.957", "O 1.644 -2.224 0.394", "O 2.139 -2.679 2.740", "O 1.049 1.172 -1.848", "O 0.480 -1.262 -1.848", "O 1.160 1.813 0.564", "H -3.923 0.856 -0.316", "H -2.110 0.857 -2.122", "H -1.890 2.391 -0.089", "H 0.782 0.147 -1.872", "H -1.221 -0.308 1.825", "H 0.338 1.674 -2.285", "H 1.077 1.466 -0.829", "H 0.859 -1.620 -1.004", "H -0.482 -1.365 -1.763", "H 1.394 0.995 1.075", "H 0.273 2.065 0.867"], "the products' complex": ["Ge 2.834 0.522 0.495", "H 0.029 1.733 0.031", "O -0.735 2.222 0.411", "O 1.276 0.544 -0.555", "S 0.907 -0.573 -1.621", "O 2.063 -0.727 -2.490", "O -0.271 -0.031 -2.298", "O 0.607 -1.788 -0.854", "O -2.181 0.199 1.052", "O -2.788 -0.499 -1.333", "O -0.441 -1.581 1.664", "H 2.471 1.582 1.533", "H 3.962 0.917 -0.459", "H 2.936 -0.904 1.039", "H -1.898 -0.398 -1.750", "H -0.371 2.732 1.152", "H -1.640 1.052 0.870", "H -1.497 -0.504 1.366", "H -2.497 -0.117 0.123", "H -3.015 -1.438 -1.424", "H 0.249 -1.247 2.259", "H 0.000 -1.695 0.788"]}, "notes_on_the_results": {"doubts": ["The structures' own method gives a barrier 40 kJ/mol lower, so ωB97M-V's own saddle may lie elsewhere."]}, "run_times": ["search by a learned potential (OrbMol-v2) plus a model of solvation, 2 runs (17 to 22 atoms): 750 to 831 s each on 16 vCPUs (AMD EPYC, Intel Xeon).", "convergence of saddles, with the descents to their ends, by B3LYP-D4 in C-PCM water, in PySCF (22 atoms): 911 s on 8 vCPUs (Intel Xeon).", "relaxation of the lowest candidates by B3LYP-D4 in C-PCM water, in PySCF, 3 runs (17 to 22 atoms): 199 to 371 s each on 8 vCPUs (AMD EPYC).", "vibrations by B3LYP-D4 in C-PCM water, in PySCF, 4 runs (17 to 22 atoms): 281 to 664 s each on 16 vCPUs (AMD EPYC, Intel Xeon).", "search by a learned potential (OrbMol-v2) plus a model of solvation, 4 runs (5 to 8 atoms): 14 to 193 s each on 4 vCPUs (AMD EPYC).", "relaxation of the lowest candidates by B3LYP-D4 in C-PCM water, in PySCF, 4 runs (5 to 8 atoms): 22 to 68 s each on 4 vCPUs (AMD EPYC).", "vibrations by B3LYP-D4 in C-PCM water, in PySCF, 4 runs (5 to 8 atoms): 17 to 151 s each on 4 vCPUs (AMD EPYC).", "def2-TZVPD single points in PySCF, in four functionals in SMD water, and in ωB97M-V also in C-PCM and a vacuum, 8 runs (5 to 22 atoms): 25 to 747 s each on 4 vCPUs (AMD EPYC)."]}